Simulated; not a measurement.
{"formula": "Hf2FeRu", "space_group": "P4/mmm", "property": "magnetic moments under pressure", "method": {"name": "r²SCAN, from cells of slightly less and more volume with the shape and atoms relaxed, at 0 K", "program": "dft", "known_error": "In our tests of r²SCAN on three strongly magnetic metals, the net moment's fall with pressure was within 12% of the measured one in two of them, but three times too small in YFe₂, and in 29 crystals whose d ln m/d ln V was 1 or more, another meta-GGA found no magnetic order in half, and typically differed by a factor of two in the rest."}, "notes": ["The values leave out spin–orbit coupling.", "The remaining notes are on the crystal's structure and ground state.", "r²SCAN puts the magnetic metals Cr, Fe and Co too low in energy beside many of their compounds, so one that has been made can seem unstable, most of all where that element is among its competing phases.", "r²SCAN can give a metal moments that are too large, or that the real one lacks, and can choose the wrong order."], "values": {"log_moment_slope_with_log_volume": 3.52, "hydrostatic_bulk_modulus_GPa": 180}, "structure": {"cell": {"a": 3.195, "c": 6.343}, "sites": [["Hf", "2g", 0, 0, 0.2433], ["Fe", "1c", 0.5, 0.5, 0], ["Ru", "1d", 0.5, 0.5, 0.5]], "relaxed_in": "r²SCAN", "starting_structure": "a calculated one from the Alexandria database"}, "ground_state": {"method": "r²SCAN", "program": "dft", "energy_above_hull_meV_per_atom": 34, "magnetic_order": "antiferromagnetic"}, "notes_on_the_results": {"notes": ["With 2% less and more volume (steps of 0.02 in ln V), and the shape and atoms relaxed, in the same magnetic order, the pressure changes by +3.76 and −3.44 GPa, which is a bulk modulus of 180 GPa. Each 1% of volume changes a by 0.34% and c by 0.33%.", "The integral of the spin density's size, which is 0.45 μB per atom, changes by −6.92% when squeezed and by +7.17% when stretched, so d ln m/d ln V is 3.52."]}, "run_times": {"this_property": ["r²SCAN relaxation in a fixed cell, 5 runs (8 atoms, 676 k-points, spin-polarised): from 22 s to 25 s (both of those: 2 steps) on 16 vCPUs (AMD EPYC), summing to 2.0 min."]}}